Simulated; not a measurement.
{"formula": "Y5Rh3", "space_group": "P-1", "property": "plasma frequency and Fermi velocity", "method": {"name": "r²SCAN", "program": "The DFT code and BoltzTraP2 26.3.1", "known_error": "In our tests on 28 metals, its plasma frequencies missed the measured ones by 13% in the median and were mostly too high, most of all in the magnets Fe and FeSn, at 1.7 and 2.6 times the measured."}, "notes": ["BoltzTraP2 interpolated the bands from 6337 irreducible k-points. The sums over the Fermi surface are at 300 K, without spin–orbit coupling. The plasma frequency is Drude's, unscreened. All electrons are taken to have one mean free path λ, which isn't calculated. Correlations that make electrons heavier are left out."], "caution": "The crystal's structure or ground state is in some doubt; see the notes after the results.", "values": {"plasma_frequency_eV": 1.89, "rms_fermi_velocity_1e5_m_per_s": 2.07, "resistivity_times_mean_free_path_1e-16_ohm_m2": 31.2, "lowest_plasma_frequency_eV": 1.75, "highest_plasma_frequency_eV": 1.99, "resistivity_times_mean_free_path_along_best_axis_1e-16_ohm_m2": 28.6, "resistivity_times_mean_free_path_along_worst_axis_1e-16_ohm_m2": 35.6}, "structure": {"cell": {"a": 6.313, "b": 7.434, "c": 8.607, "alpha": 88.14, "beta": 78.84, "gamma": 78.89}, "sites": [["Y", "2i", 0.0019, 0.2011, 0.1545], ["Y", "2i", 0.1105, 0.3237, 0.74], ["Y", "2i", 0.2685, 0.9512, 0.4611], ["Y", "2i", 0.4056, 0.4051, 0.3178], ["Y", "2i", 0.4327, 0.7934, 0.06], ["Rh", "2i", 0.0419, 0.667, 0.5446], ["Rh", "2i", 0.2374, 0.5023, 0.0046], ["Rh", "2i", 0.3799, 0.9709, 0.7696]], "relaxed_in": "r²SCAN", "starting_structure": "a calculated one from the Alexandria database"}, "ground_state": {"method": "r²SCAN", "program": "dft", "energy_above_hull_meV_per_atom": 20, "magnetic_order": "none"}, "notes_on_the_results": {"notes": ["The plasma frequency is 1.99 eV at 15° from b, 1.92 at 14° from the normal to the bc plane and 1.75 at 4° from c, with a root mean square of 1.89. On their own k-mesh, these sums have 0.77 states per eV and atom at the Fermi level.", "The resistivity times λ is 28.6 × 10⁻¹⁶ Ω m² at 18° from [110], 30.2 at 15° from [1−10] and 35.6 at 11° from c, with a harmonic mean of 31.2.", "The remaining notes are on the crystal's structure and ground state.", "The crystal lies 20 meV per atom above another structure of this formula, one built by analogy with a form of Y₅Ir₃, in space group P4/ncc."]}, "run_times": {"this_property": ["r²SCAN single point with band energies, 18 runs (16 atoms, 140 k-points): from 29 s (bands at 320 k-points) to 1.7 min (bands at 785 k-points) on 16 vCPUs, summing to 20 min.", "BoltzTraP2, band interpolation and Boltzmann transport, 4 runs (16 atoms, 9 bands): from 2 s (114 irreducible k-points) to 20 s (2,354 irreducible k-points) on 4 vCPUs (Intel Xeon), summing to 29 s.", "BoltzTraP2, band interpolation and Boltzmann transport (16 atoms, 9 bands, 6,337 irreducible k-points): 65 s on 32 vCPUs (AMD EPYC).", "Together these used 5.9 vCPU-hours."]}}